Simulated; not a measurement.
{"formula": "AuBi2Te", "space_group": "R-3m", "property": "Mössbauer parameters", "of": {"nucleus": "197Au"}, "method": {"name": "r²SCAN+rVV10", "program": "dft", "known_error": "Those of linear gold(I) were 11 to 38% too small, and those of square-planar gold(III) up to 1.9 mm/s off, most of all where the measured one is near zero."}, "notes": ["Spin–orbit coupling is left out, which can move the gradients at and beside Au, Bi and Te. In our tests it moved some heavy elements' by next to nothing, and Bi's in Bi₂Se₃ by over half.", "The line was fitted to shifts from −1.47 to +2.45 mm/s, so one outside that range may be further off."], "structure": {"cell": {"a": 4.259, "c": 21.869}, "sites": [["Au", "3a", 0, 0, 0], ["Bi", "6c", 0, 0, 0.2634], ["Te", "3b", 0, 0, 0.5]], "relaxed_in": "r²SCAN+rVV10", "starting_structure": "a calculated one from the Alexandria database"}, "values": {"sites": {"Au": {"isomer_shift_mm_per_s": null, "quadrupole_splitting_mm_per_s": 0.53, "Vzz_1e21_V_per_m2": 4.97, "asymmetry": 0, "Vzz_axis": "along c"}}}, "ground_state": {"method": "r²SCAN+rVV10", "program": "dft", "energy_above_hull_meV_per_atom": 59, "magnetic_order": "none"}, "notes_on_the_results": {"notes": ["The parameters are for atoms at rest. Velocities are for the γ ray of 77.3 keV. The splitting has the sign of eQVzz, for the ground level's tabulated quadrupole moment Q of +547 mb (Stone, IAEA, INDC(NDS)-0833, 2021).", "At Au the isomer shift comes out as +4.20 mm/s.", "By Löwdin's projections in the DFT code, Au's d orbitals hold 9.64 electrons, and dxy + dx²−y² − (dxz + dyz)/2 − dz² is −0.02, with z along the axis of Vzz. These counts move charge from anions to cations, so they compare only between sites with like neighbours, and to about 0.03 electron. A positive imbalance makes Vzz more positive, but uneven p orbitals, which aren't counted, often outweigh it.", "The isomer shift is against a source in Pt, from the density at the nucleus by a straight line that is fitted to the measured shifts of 12 sites. It misses those by nearly a fifth of their range, so the shift isn't given as a value."]}, "run_times": {"this_property": ["r²SCAN+rVV10 single point with electric field gradients (4 atoms, 8,788 k-points): 2.3 min on 4 vCPUs (Intel Xeon).", "r²SCAN+rVV10 single point with electric field gradients on a coarser k-mesh as a check (4 atoms, 4,000 k-points): 60 s on 4 vCPUs (Intel Xeon).", "r²SCAN+rVV10 single point (4 atoms, 2,048 k-points): 27 s on 4 vCPUs (AMD EPYC).", "Together these used 15 vCPU-minutes."]}}